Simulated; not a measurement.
{"material": "amorphous Ta₅₃Ti₂₈Nb₁₁Si₈ oxide", "family": "optical oxide films and glasses", "design": {"base": "Ta", "second": "Si", "second_percent": 8, "third": "Nb", "third_percent": 11, "fourth": "Ti", "fourth_percent": 28}, "nominal_atomic_percent": {"Nb": 3.31, "O": 69.88, "Si": 2.41, "Ta": 15.96, "Ti": 8.43}, "method": "One cell of this glass, which learned potentials quenched from the melt and DFT then relaxed. One cell's values scatter about the glass's. Springs kept the hot anions from pairing. So fast a quench leaves more disorder than a real glass has, and the composition may really crystallise or unmix. VASP then calculated the cells in r²SCAN+rVV10 at one k-point, without spin. A cell counts as relaxed if no force is over 0.15 eV/Å. A learned potential proposes how the ions follow a strain or a field, and directions in which it slides are pinned. That can leave one cell's modulus a fifth too high. The moduli are Voigt's averages, an upper bound. Neighbours are counted within 1.32 times the cation's usual distance to its three nearest anions, and their means are over the cations. The mean bond length averages each kind of bond's median. The formation energy is from the elements' crystals and molecules, whose runs had their own cutoff and k-meshes, with no correction. The electrons' responses are plain r²SCAN's. The spectrum is of independent electrons on a finer mesh, with the empty bands raised by HSE06's shift. Tauc's line is fitted where α is 30,000 to 200,000 per cm, and no gap is given where it ends well below the cells' lowest transitions. The index is at 633 nm, from ε∞ in a finite field, with that spectrum's dispersion.", "check_against_measurements": {"summary": "Against measurements on dense films and bulk glasses of oxides and oxynitrides, this method's mean error, and its root-mean-square error in a change, were: density 1% low and 5% (45 cases); Young's modulus 18% low and 21% (29 cases); index 1% high and 3% (34 cases); dielectric constant κ 3% low and 37% (76 cases); Tauc gap 13% low and 23% (31 cases, and 1 with no value). Over amorphous materials of all sorts, they were 1% high and 2% for 50 bond lengths, and 1% high and 13% for 53 coordination numbers. No formation energy or thermal conductivity was compared.", "properties": {"density": {"bar": "met", "least_change_taken_as_resolved": "12%"}, "Young's modulus": {"bar": "missed, with an error in a change of 21% (23% among films), against a bar of 11% and 64% for predicting no change", "least_change_taken_as_resolved": "26%"}, "refractive index": {"bar": "missed, with an error in a change of 4.1% among films, against a bar of 3.5% and 19% for predicting no change", "least_change_taken_as_resolved": "7%"}, "dielectric constant κ": {"bar": "missed, with an error in a change of 37% (45% among films), against a bar of 15% and 90% for predicting no change", "least_change_taken_as_resolved": "57%"}, "Tauc gap": {"bar": "missed, with an error in a change of 23%, against a bar of 9% and 39% for predicting no change", "least_change_taken_as_resolved": "26%"}, "mean bond length": {"bar": "missed, with an error in a change of 2.7% among films, against a bar of 2% and 22% for predicting no change", "least_change_taken_as_resolved": "4%"}, "mean coordination number": {"bar": "missed, with an error in a change of 13% (15% among films), against a bar of 10% and 69% for predicting no change", "least_change_taken_as_resolved": "17%"}}}, "atoms_in_the_cell": {"Nb": 3, "O": 69, "Si": 3, "Ta": 15, "Ti": 9}, "density_g_per_cm3": 5.777, "youngs_modulus_gpa": 97.431, "mean_coordination": 5.4, "mean_bond_length_angstrom": 1.919, "formation_energy_ev_per_atom": -3.057, "static_dielectric_constant": 18.842, "refractive_index": 2.13, "tauc_gap_ev": 4.179, "bulk_modulus_gpa": 68.122, "shear_modulus_gpa": 38.613, "electronic_dielectric_constant": 4.326, "hse06_gap_between_levels_at_gamma_ev": 4.27, "failures": [], "structure_from_the_learned_potential": {"cubic_cell_side_angstrom": 11.026, "positions_angstrom": {"Nb": [[8.02, 0.43, 2.838], [3.352, 1.375, 10.959], [3.675, 8.133, 5.507]], "O": [[8.837, 5.298, 8.101], [10.746, 2.668, 1.151], [8.393, 10.407, 9.871], [0.223, 4.12, 8.772], [10.558, 5.014, 1.912], [7.859, 8.687, 4.959], [2.143, 5.441, 2.25], [6.514, 6.458, 4.414], [6.519, 9.65, 7.438], [4.561, 7.98, 7.134], [6.997, 7.271, 8.56], [1.358, 9.539, 2.732], [2.925, 10.666, 0.537], [5.124, 1.107, 0.294], [0.789, 3.181, 3.23], [6.466, 1.569, 2.591], [7.19, 1.847, 9.703], [2.691, 2.55, 1.233], [10.517, 0.371, 8.16], [5.13, 8.907, 1.786], [8.546, 7.345, 2.537], [9.733, 8.337, 8.702], [4.051, 6.16, 5.237], [3.959, 2.299, 9.275], [8.075, 3.89, 2.195], [0.452, 0.745, 4.506], [2.635, 7.95, 0.926], [5.46, 3.902, 0.796], [5.495, 3.86, 3.791], [9.552, 10.177, 2.99], [9.303, 6.764, 5.93], [6.324, 3.608, 8.178], [7.583, 0.19, 4.647], [0.233, 5.383, 6.441], [0.167, 7.576, 1.292], [2.878, 9.923, 5.521], [9.09, 5.096, 4.25], [0.951, 9.394, 9.77], [7.55, 4.884, 10.236], [2.597, 4.711, 8.138], [1.379, 6.678, 9.277], [2.152, 4.175, 5.087], [4.674, 5.289, 9.666], [0.396, 6.989, 3.921], [3.07, 7.974, 3.449], [7.251, 10.2, 1.406], [2.901, 1.584, 4.998], [4.411, 4.239, 6.586], [3.774, 10.874, 3.277], [3.666, 8.488, 9.365], [8.425, 1.292, 0.882], [2.002, 7.186, 6.204], [9.646, 2.429, 9.896], [1.735, 4.554, 10.746], [5.807, 10.057, 9.869], [10.93, 9.051, 5.532], [5.252, 8.844, 4.728], [8.287, 7.627, 0.041], [1.528, 1.716, 9.723], [7.36, 4.507, 5.987], [9.2, 1.831, 3.276], [10.304, 3.244, 5.149], [9.176, 3.004, 7.475], [10.605, 0.218, 11.001], [6.328, 6.291, 1.632], [5.129, 0.286, 5.565], [1.075, 2.297, 6.912], [5.754, 7.503, 10.638], [10.001, 5.982, 10.452]], "Si": [[1.404, 5.084, 9.251], [3.693, 0.185, 4.87], [9.886, 1.628, 0.294]], "Ta": [[0.088, 10.058, 3.96], [10.244, 10.115, 9.446], [1.331, 3.948, 1.462], [3.417, 9.471, 2.049], [8.757, 6.854, 9.282], [9.439, 4.693, 6.249], [0.209, 2.204, 8.568], [6.952, 0.245, 10.766], [6.543, 9.922, 5.608], [9.763, 3.656, 3.159], [1.215, 2.459, 5.032], [8.029, 3.411, 8.975], [5.548, 8.494, 8.799], [5.74, 4.959, 5.222], [4.492, 3.882, 8.496]], "Ti": [[6.68, 7.981, 1.147], [2.63, 5.332, 6.262], [9.738, 6.627, 1.143], [1.604, 7.192, 2.486], [2.134, 8.112, 10.144], [6.373, 3.316, 2.252], [8.217, 7.045, 4.299], [0.127, 7.191, 5.66], [5.98, 5.47, 0.005]]}}, "structure_relaxed_by_dft": {"cubic_cell_side_angstrom": 10.985, "positions_angstrom": {"Nb": [[8.067, 0.344, 2.877], [3.323, 1.406, 10.906], [3.734, 8.066, 5.376]], "O": [[8.804, 5.241, 8.067], [10.656, 2.732, 1.148], [8.354, 10.371, 9.859], [0.208, 4.115, 8.76], [10.512, 5.029, 1.944], [7.815, 8.629, 5.002], [2.052, 5.487, 2.331], [6.48, 6.413, 4.352], [6.567, 9.666, 7.487], [4.617, 7.986, 7.028], [6.98, 7.212, 8.471], [1.408, 9.594, 2.656], [2.886, 10.636, 0.448], [5.091, 1.101, 0.345], [0.802, 3.109, 3.199], [6.487, 1.48, 2.64], [7.139, 1.836, 9.692], [2.677, 2.576, 1.237], [10.429, 0.388, 8.13], [5.083, 8.878, 1.692], [8.458, 7.315, 2.511], [9.709, 8.293, 8.651], [4.025, 6.108, 5.148], [3.965, 2.25, 9.225], [8.003, 3.836, 2.275], [0.473, 0.608, 4.526], [2.578, 7.934, 0.891], [5.457, 3.826, 0.787], [5.393, 3.784, 3.774], [9.563, 10.017, 3.16], [9.273, 6.754, 5.95], [6.316, 3.57, 8.095], [7.577, 0.192, 4.698], [0.266, 5.399, 6.422], [0.107, 7.601, 1.273], [2.808, 9.837, 5.376], [9.159, 5.14, 4.22], [0.967, 9.394, 9.686], [7.526, 4.859, 10.19], [2.58, 4.679, 8.106], [1.349, 6.678, 9.196], [2.096, 4.117, 5.069], [4.655, 5.236, 9.612], [0.314, 7.531, 3.954], [3.082, 7.955, 3.37], [7.282, 10.11, 1.445], [2.912, 1.572, 4.945], [4.385, 4.234, 6.536], [3.834, 10.875, 3.216], [3.664, 8.45, 9.271], [8.387, 1.262, 0.907], [2.014, 7.163, 6.115], [9.588, 2.427, 9.872], [1.744, 4.601, 10.729], [5.788, 9.989, 9.893], [10.907, 9.119, 5.866], [5.268, 8.862, 4.617], [8.251, 7.6, 0.01], [1.516, 1.748, 9.7], [7.376, 4.465, 5.893], [9.251, 1.745, 3.24], [10.256, 3.211, 5.101], [9.191, 2.975, 7.438], [10.58, 0.225, 10.975], [6.275, 6.253, 1.62], [5.062, 0.242, 5.628], [1.08, 2.273, 6.878], [5.736, 7.435, 10.567], [9.966, 5.939, 10.423]], "Si": [[1.396, 5.08, 9.217], [3.674, 0.154, 4.823], [9.842, 1.627, 0.307]], "Ta": [[0.17, 9.805, 4.062], [10.183, 10.082, 9.411], [1.317, 3.971, 1.478], [3.382, 9.515, 1.984], [8.722, 6.817, 9.233], [9.438, 4.683, 6.21], [0.186, 2.202, 8.52], [6.903, 0.26, 10.775], [6.524, 9.906, 5.64], [9.726, 3.618, 3.139], [1.188, 2.345, 4.984], [8.007, 3.393, 8.927], [5.555, 8.463, 8.749], [5.714, 4.905, 5.179], [4.475, 3.84, 8.432]], "Ti": [[6.625, 7.955, 1.13], [2.565, 5.294, 6.216], [9.66, 6.614, 1.127], [1.567, 7.267, 2.44], [2.127, 8.107, 10.056], [6.308, 3.211, 2.276], [8.179, 7.012, 4.287], [0.104, 7.312, 5.772], [5.945, 5.412, 0.015]]}}, "run_times": ["melt and quench on the learned potential PET-MAD-S 1.6 (with VASP's single points, to correct its pressure), 6 runs (96 to 103 atoms): 9,249 to 10,541 s each on 4 vCPUs (AMD EPYC).", "r²SCAN+rVV10 relaxation in VASP, 6 runs (96 to 103 atoms): 1,151 to 4,653 s each on 16 vCPUs (AMD EPYC).", "r²SCAN response to a field in VASP, 4 runs (96 to 100 atoms): 1,107 to 2,611 s each on 16 vCPUs (AMD EPYC, Intel Xeon).", "r²SCAN+rVV10 force constants in VASP, 4 runs (96 to 100 atoms): 476 to 704 s each on 16 vCPUs (AMD EPYC, Intel Xeon).", "r²SCAN+rVV10 elastic constants in VASP, 5 runs (96 to 100 atoms): 1,037 to 2,037 s each on 16 vCPUs (AMD EPYC).", "HSE06 levels in VASP, 4 runs (96 to 100 atoms): 189 to 343 s each on 16 vCPUs (AMD EPYC).", "r²SCAN optical spectrum in VASP, 4 runs (96 to 100 atoms): 587 to 1,101 s each on 16 vCPUs (AMD EPYC, Intel Xeon).", "r²SCAN+rVV10 elastic constants in VASP, with no result: 1,720 s on 16 vCPUs (AMD EPYC)."]}